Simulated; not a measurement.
{"formula": "RbNiPuBr6", "space_group": "P-31c", "property": "Bader charges", "method": {"name": "r²SCAN+U (U = 2.4 eV on Ni and 1 eV on Pu), with Bader's analysis of the density", "program": "our DFT code", "known_error": "In our tests on over 100 crystals, our DFT code's and VASP's mean charges of an element differed by 0.01 e in the median, and by about 0.3 e at most, in perchlorates, where our DFT code's match a calculation with all the electrons."}, "notes": ["A Bader charge is not an oxidation state: in a salt it's usually smaller, and in an alloy it also counts how the atoms share the space.", "Our own script averages the atoms' charges, and gives any maximum of the density on a bond between two like atoms of a non-metal or metalloid to those atoms.", "The values leave out spin–orbit coupling.", "The remaining notes are on the crystal's structure and ground state.", "In our tests on five chlorides and bromides, the gap in r²SCAN with a U was up to 1.5 eV too narrow.", "With spin–orbit coupling a gap in r²SCAN+U is usually too narrow, so it needn't be nearer the real one than the gap without.", "r²SCAN+U can choose the wrong magnetic order, or give one to a crystal that really has none."], "caution": "The crystal's structure or ground state is in some doubt; see the notes after the results.", "values": {"mean_charges_e": {"Rb": 0.88, "Ni": 1.06, "Pu": 1.96, "Br": -0.65}, "mean_basin_volumes_Å3": {"Rb": 30.1, "Ni": 11.5, "Pu": 21.7, "Br": 39.8}}, "structure": {"cell": {"a": 7.122, "c": 15.122}, "sites": [["Rb", "2b", 0, 0, 0], ["Ni", "2c", "1/3", "2/3", 0.25], ["Pu", "2d", "2/3", "1/3", 0.25], ["Br", "12i", 0.0314, 0.3807, 0.1488]], "relaxed_in": "r²SCAN+U (U = 2.4 eV on Ni and 1 eV on Pu)", "starting_structure": "a calculated one from the Alexandria database"}, "ground_state": {"method": "r²SCAN+U", "program": "our DFT code", "energy_above_hull_meV_per_atom": 45, "magnetic_order": "antiferromagnetic", "kind_of_order_is_decided_in_this_method": false}, "notes_on_the_results": {"notes": ["The basins leave out 9% of the cell, where the density is under 0.001 electrons per bohr³.", "The remaining notes are on the crystal's structure and ground state.", "The ground state's moments on plutonium are the spins alone, without the orbital moments that spin–orbit coupling brings. The real moments on plutonium, and their order, may be quite different, or they may vanish.", "The magnetic order is undecided, since the lowest states are too close to rank with confidence.", "An order of the f orbitals shifts atoms by up to 0.02 Å, which is averaged out in the structure that is given."]}, "run_times": {"this_property": ["Our DFT code, r²SCAN+U single point with Bader charges (18 atoms, 75 k-points, spin-polarised): 3.1 min on 16 vCPUs (Intel Xeon)."]}}